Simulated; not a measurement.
{"formula": "C4H14MnN8O6", "space_group": "P-1", "property": "band gap and magnetic moments under pressure", "method": {"name": "r²SCAN+rVV10, from cells of slightly less and more volume with the shape and atoms relaxed, at 0 K", "program": "dft", "known_error": "In our tests of r²SCAN on nine mostly stiff crystals without moments, the gap's dE/d ln V was on average 1.0 eV from the measured one and its dE/dP 7 meV per GPa, though a soft crystal's error per GPa can be many times that, and those tests say nothing of a magnet's slopes."}, "notes": ["Its molecules, chains or layers are only weakly bound to one another, so the modulus, and any slope per GPa, is rough.", "The remaining notes are on the crystal's structure and ground state.", "Without a U, the gap in r²SCAN+rVV10 of a compound with moments on an open d shell can be several times too narrow.", "r²SCAN+rVV10 can choose the wrong magnetic order, or give one to a crystal that really has none."], "caution": "Some of these results are doubtful; see the notes after them.", "structure": {"cell": {"a": 6.214, "b": 7.186, "c": 7.881, "alpha": 71.02, "beta": 74.94, "gamma": 69.89}, "sites": [["Mn", "1a", 0, 0, 0], ["C", "2i", 0.1387, 0.7059, 0.3706], ["C", "2i", 0.208, 0.1317, 0.555], ["O", "2i", 0.1432, 0.1863, 0.069], ["O", "2i", 0.3572, 0.7915, 0.9362], ["O", "2i", 0.3315, 0.4672, 0.8327], ["N", "2i", 0.0473, 0.1672, 0.7042], ["N", "2i", 0.0989, 0.6667, 0.5517], ["N", "2i", 0.1232, 0.2295, 0.3997], ["N", "2i", 0.4294, 0.0067, 0.5737], ["H", "2i", 0.1466, 0.1966, 0.1912], ["H", "2i", 0.1893, 0.304, 0.9783], ["H", "2i", 0.3049, 0.6398, 0.2959], ["H", "2i", 0.2541, 0.5312, 0.7219], ["H", "2i", 0.3211, 0.5833, 0.8764], ["H", "2i", 0.4703, 0.7364, 0.0187], ["H", "2i", 0.4307, 0.8609, 0.8162]], "relaxed_in": "r²SCAN+rVV10", "starting_structure": "a measured one from the Crystallography Open Database"}, "values": {"gap_slope_with_pressure_meV_per_GPa": null, "gap_slope_with_log_volume_eV": null, "least_direct_gap_slope_with_log_volume_eV": null, "log_moment_slope_with_log_volume": -0.02, "hydrostatic_bulk_modulus_GPa": 15.7}, "ground_state": {"method": "r²SCAN+rVV10", "program": "dft", "energy_above_hull_meV_per_atom": 185, "band_gap_eV": 0.49, "magnetic_order": "ferromagnetic", "kind_of_order_is_decided_in_this_method": false}, "notes_on_the_results": {"notes": ["With 2% less and more volume (steps of 0.02 in ln V), and the shape and atoms relaxed, in the same magnetic order, the pressure changes by +0.26 and −0.37 GPa, which is a bulk modulus of 15.7 GPa. Each 1% of volume changes a by 0.18%, b by 1.06% and c by 0.01%, and the angles too.", "The r²SCAN+rVV10 gap changes by −43 meV when squeezed and by +67 meV when stretched. Those make no single slope. The squeezed side alone gives a dE/d ln V of 2.13 eV and the stretched side 3.34, and neither counts as a result.", "The least direct gap changes by −41 meV when squeezed and by +66 meV when stretched. Those make no single slope. The squeezed side alone gives a dE/d ln V of 2.07 eV and the stretched side 3.32, and neither counts as a result.", "The integral of the spin density's size, which is 0.15 μB per atom, changes by +0.03% when squeezed and by −0.04% when stretched, so d ln m/d ln V is −0.02. The net moment doesn't change.", "The remaining notes are on the crystal's structure and ground state.", "The magnetic order is undecided, since the lowest states are too close to rank with confidence.", "The gap depends on the order: in r²SCAN+rVV10 and on the same k-points, another state, with opposed spins and no net moment, has a gap that is 0.08 eV wider.", "With one of its ions in another spin state, the crystal lies lower than in the state to which the values belong."]}, "run_times": {"this_property": ["r²SCAN+rVV10 relaxation in a fixed cell, 11 runs (33 atoms, 144 k-points, spin-polarised): from 30 s (1 step) to 2.5 min (8 steps) on 16 vCPUs (AMD EPYC), summing to 16 min.", "r²SCAN+rVV10 single point with band energies, 3 runs (33 atoms, 144 k-points, spin-polarised): from 26 s (bands at 77 k-points) to 33 s (bands at 76 k-points) on 16 vCPUs (AMD EPYC), summing to 88 s.", "Together these used 4.7 vCPU-hours."]}}